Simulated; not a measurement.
{"series": "Responses to fields and strains: Fluorite oxides with 2 Ti on cation sites, in a cell of 32 formula units, as a (001) film at -3% strain", "what_changes": "the host", "about": "These values are gathered from the members' own records, and the series may have further members that aren't given here. A pair of members is compared in the methods that have both. The methods disagree on it if two put it in opposite orders, each by more than any stated margin, and it's otherwise too close to tell if one is within that margin. Signs are counted likewise. A percentage is null where the mean size is within the margin. Agreement between methods doesn't show that they're right.", "quantities": [{"quantity": "the polar phase's static permittivity normal to the film", "methods_and_checks": ["DFT, for one domain at 0 K, from structures that the learned potential PET-MAD proposed. Each functional has its own relaxations. Against measurements, the static permittivity of stress-free cells in r²SCAN+rVV10 had errors of −31 to +145% (8 values) in HfO2 and its alloys and −11 to +27% (6 values) in ZrO2 and its alloys."], "members": [{"member": "Hf0.5Zr0.5O2", "r²SCAN+rVV10": 24.2, "r²SCAN": 24.9, "PBEsol": 24.8, "LDA": 23.4}, {"member": "HfO2", "r²SCAN+rVV10": 21.6, "r²SCAN": 22.2, "PBEsol": 22.4, "LDA": 21.1}, {"member": "ZrO2", "r²SCAN+rVV10": 27.4, "r²SCAN": 28.2, "PBEsol": 27.8, "LDA": 26.1}], "agreement": {"margin": 0.3, "all methods": {"on_each_member's_sign": {"agree": 3, "disagree": 0}, "on_each_pair's_order": {"agree": 3, "disagree": 0}}, "r²SCAN against r²SCAN+rVV10": {"on_each_member's_sign": {"agree": 3, "disagree": 0}, "on_each_pair's_order": {"agree": 3, "disagree": 0}, "mean_difference": 0.7, "mean_absolute_difference_as_percent_of_the_mean_size": 2.9, "mean_absolute_difference_in_changes_between_members_as_percent_of_their_mean_size": 3.4}, "PBEsol against r²SCAN+rVV10": {"on_each_member's_sign": {"agree": 3, "disagree": 0}, "on_each_pair's_order": {"agree": 3, "disagree": 0}, "mean_difference": 0.6, "mean_absolute_difference_as_percent_of_the_mean_size": 2.5, "mean_absolute_difference_in_changes_between_members_as_percent_of_their_mean_size": 6.9}, "LDA against r²SCAN+rVV10": {"on_each_member's_sign": {"agree": 3, "disagree": 0}, "on_each_pair's_order": {"agree": 3, "disagree": 0}, "mean_difference": -0.867, "mean_absolute_difference_as_percent_of_the_mean_size": 3.6, "mean_absolute_difference_in_changes_between_members_as_percent_of_their_mean_size": 13.8}}}, {"quantity": "the polar phase's e33, in C/m²", "methods_and_checks": ["DFT, for one domain at 0 K, from structures that the learned potential PET-MAD proposed. Each functional has its own relaxations. Signs are for an axis along the polarisation, as counted from the fluorite structure. This quantity wasn't checked against measurements in HfO2 or ZrO2."], "members": [{"member": "Hf0.5Zr0.5O2", "r²SCAN+rVV10": -0.43, "r²SCAN": -0.26, "PBEsol": -0.35, "LDA": -0.61}, {"member": "HfO2", "r²SCAN+rVV10": -0.37, "r²SCAN": -0.21, "PBEsol": -0.3, "LDA": -0.5}, {"member": "ZrO2", "r²SCAN+rVV10": -0.52, "r²SCAN": -0.35, "PBEsol": -0.44, "LDA": -0.77}], "agreement": {"margin": 0.015, "all methods": {"on_each_member's_sign": {"agree": 3, "disagree": 0}, "on_each_pair's_order": {"agree": 3, "disagree": 0}}, "r²SCAN against r²SCAN+rVV10": {"on_each_member's_sign": {"agree": 3, "disagree": 0}, "on_each_pair's_order": {"agree": 3, "disagree": 0}, "mean_difference": 0.167, "mean_absolute_difference_as_percent_of_the_mean_size": 37.9, "mean_absolute_difference_in_changes_between_members_as_percent_of_their_mean_size": 6.7}, "PBEsol against r²SCAN+rVV10": {"on_each_member's_sign": {"agree": 3, "disagree": 0}, "on_each_pair's_order": {"agree": 3, "disagree": 0}, "mean_difference": 0.0767, "mean_absolute_difference_as_percent_of_the_mean_size": 17.4, "mean_absolute_difference_in_changes_between_members_as_percent_of_their_mean_size": 6.7}, "LDA against r²SCAN+rVV10": {"on_each_member's_sign": {"agree": 3, "disagree": 0}, "on_each_pair's_order": {"agree": 3, "disagree": 0}, "mean_difference": -0.187, "mean_absolute_difference_as_percent_of_the_mean_size": 42.4, "mean_absolute_difference_in_changes_between_members_as_percent_of_their_mean_size": 80.0}}}, {"quantity": "the polar phase's d33 with its plane clamped, in pm/V", "methods_and_checks": ["DFT, for one domain at 0 K, from structures that the learned potential PET-MAD proposed. Each functional has its own relaxations. Signs are for an axis along the polarisation, as counted from the fluorite structure. This quantity wasn't checked against measurements in HfO2 or ZrO2."], "members": [{"member": "Hf0.5Zr0.5O2", "r²SCAN+rVV10": -0.99, "r²SCAN": -0.6, "PBEsol": -0.85, "LDA": -1.41}, {"member": "HfO2", "r²SCAN+rVV10": -0.83, "r²SCAN": -0.48, "PBEsol": -0.7, "LDA": -1.12}, {"member": "ZrO2", "r²SCAN+rVV10": -1.27, "r²SCAN": -0.86, "PBEsol": -1.09, "LDA": -1.82}], "agreement": {"margin": 0.05, "all methods": {"on_each_member's_sign": {"agree": 3, "disagree": 0}, "on_each_pair's_order": {"agree": 3, "disagree": 0}}, "r²SCAN against r²SCAN+rVV10": {"on_each_member's_sign": {"agree": 3, "disagree": 0}, "on_each_pair's_order": {"agree": 3, "disagree": 0}, "mean_difference": 0.383, "mean_absolute_difference_as_percent_of_the_mean_size": 37.2, "mean_absolute_difference_in_changes_between_members_as_percent_of_their_mean_size": 13.6}, "PBEsol against r²SCAN+rVV10": {"on_each_member's_sign": {"agree": 3, "disagree": 0}, "on_each_pair's_order": {"agree": 3, "disagree": 0}, "mean_difference": 0.15, "mean_absolute_difference_as_percent_of_the_mean_size": 14.6, "mean_absolute_difference_in_changes_between_members_as_percent_of_their_mean_size": 11.4}, "LDA against r²SCAN+rVV10": {"on_each_member's_sign": {"agree": 3, "disagree": 0}, "on_each_pair's_order": {"agree": 3, "disagree": 0}, "mean_difference": -0.42, "mean_absolute_difference_as_percent_of_the_mean_size": 40.8, "mean_absolute_difference_in_changes_between_members_as_percent_of_their_mean_size": 59.1}}}, {"quantity": "the tetragonal phase's static permittivity normal to the film, with its fourfold axis along the film's normal", "methods_and_checks": ["DFT, for one domain at 0 K, from structures that the learned potential PET-MAD proposed. Each functional has its own relaxations. Against measurements, the static permittivity of stress-free cells in r²SCAN+rVV10 had errors of −31 to +145% (8 values) in HfO2 and its alloys and −11 to +27% (6 values) in ZrO2 and its alloys."], "members": [{"member": "Hf0.5Zr0.5O2", "note": "In r²SCAN+rVV10, r²SCAN and PBEsol the tetragonal cell has distorted with the cell's own period, and only 43 to 73% of the Hf and Zr that could have eight bonds keep them. That can halve its permittivity. The other methods are in a less distorted form.", "r²SCAN+rVV10": 17.7, "r²SCAN": 18.3, "PBEsol": 19.2, "LDA": 19.2}, {"member": "HfO2", "note": "In every method the tetragonal cell has distorted with the cell's own period, and only 37 to 63% of the Hf and Zr that could have eight bonds keep them. That can halve its permittivity.", "r²SCAN+rVV10": 17.8, "r²SCAN": 17.9, "PBEsol": 19.1, "LDA": 18.5}, {"member": "ZrO2", "r²SCAN+rVV10": 18.4, "r²SCAN": 18.2, "PBEsol": 19.8, "LDA": 20.9}], "agreement": {"margin": 0.2, "all methods": {"on_each_member's_sign": {"agree": 3, "disagree": 0}, "on_each_pair's_order": {"agree": 1, "disagree": 0, "too_close_to_tell": 2}}, "r²SCAN against r²SCAN+rVV10": {"on_each_member's_sign": {"agree": 3, "disagree": 0}, "on_each_pair's_order": {"agree": 1, "disagree": 0, "too_close_to_tell": 2}, "mean_difference": 0.167, "mean_absolute_difference_as_percent_of_the_mean_size": 1.7, "mean_absolute_difference_in_changes_between_members_as_percent_of_their_mean_size": 114.3}, "PBEsol against r²SCAN+rVV10": {"on_each_member's_sign": {"agree": 3, "disagree": 0}, "on_each_pair's_order": {"agree": 2, "disagree": 0, "too_close_to_tell": 1}, "mean_difference": 1.4, "mean_absolute_difference_as_percent_of_the_mean_size": 7.8, "mean_absolute_difference_in_changes_between_members_as_percent_of_their_mean_size": 28.6}, "LDA against r²SCAN+rVV10": {"on_each_member's_sign": {"agree": 3, "disagree": 0}, "on_each_pair's_order": {"agree": 2, "disagree": 0, "too_close_to_tell": 1}, "mean_difference": 1.57, "mean_absolute_difference_as_percent_of_the_mean_size": 8.7, "mean_absolute_difference_in_changes_between_members_as_percent_of_their_mean_size": 257.1}}}, {"quantity": "the monoclinic phase's static permittivity normal to the film, with its long axis (when stress-free) along the film's normal and its twofold axis in the film's plane", "methods_and_checks": ["DFT, for one domain at 0 K, from structures that the learned potential PET-MAD proposed. Each functional has its own relaxations. Against measurements, the static permittivity of stress-free cells in r²SCAN+rVV10 had errors of −31 to +145% (8 values) in HfO2 and its alloys and −11 to +27% (6 values) in ZrO2 and its alloys."], "members": [{"member": "Hf0.5Zr0.5O2", "r²SCAN+rVV10": 15.7, "r²SCAN": 16.0, "PBEsol": 16.2, "LDA": 15.4}, {"member": "HfO2", "r²SCAN+rVV10": 14.9, "r²SCAN": 15.2, "PBEsol": 15.5, "LDA": 14.7}, {"member": "ZrO2", "r²SCAN+rVV10": 16.5, "r²SCAN": 16.7, "PBEsol": 16.9, "LDA": 16.1}], "agreement": {"margin": 0.2, "all methods": {"on_each_member's_sign": {"agree": 3, "disagree": 0}, "on_each_pair's_order": {"agree": 3, "disagree": 0}}, "r²SCAN against r²SCAN+rVV10": {"on_each_member's_sign": {"agree": 3, "disagree": 0}, "on_each_pair's_order": {"agree": 3, "disagree": 0}, "mean_difference": 0.267, "mean_absolute_difference_as_percent_of_the_mean_size": 1.7, "mean_absolute_difference_in_changes_between_members_as_percent_of_their_mean_size": 6.3}, "PBEsol against r²SCAN+rVV10": {"on_each_member's_sign": {"agree": 3, "disagree": 0}, "on_each_pair's_order": {"agree": 3, "disagree": 0}, "mean_difference": 0.5, "mean_absolute_difference_as_percent_of_the_mean_size": 3.2, "mean_absolute_difference_in_changes_between_members_as_percent_of_their_mean_size": 12.5}, "LDA against r²SCAN+rVV10": {"on_each_member's_sign": {"agree": 3, "disagree": 0}, "on_each_pair's_order": {"agree": 3, "disagree": 0}, "mean_difference": -0.3, "mean_absolute_difference_as_percent_of_the_mean_size": 1.9, "mean_absolute_difference_in_changes_between_members_as_percent_of_their_mean_size": 12.5}}}]}